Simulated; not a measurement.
{"formula": "Sn5W8O22", "space_group": "P6_3/m", "property": "Mössbauer parameters", "of": {"nucleus": "119Sn"}, "method": {"name": "r²SCAN", "program": "dft", "known_error": "In our tests its isomer shifts missed 27 measured ones by 0.12 mm/s on average, and its splittings were typically a quarter off, and too large for tin(II)."}, "notes": ["The isomer shift is against CaSnO₃ or SnO₂, from the density at the nucleus by a straight line that is fitted to the measured shifts of 27 sites. How well it ranks similar crystals hasn't been tested.", "Spin–orbit coupling is left out, which can move the gradients at and beside Sn and W. In our tests it moved some heavy elements' by next to nothing, and Bi's in Bi₂Se₃ by over half.", "The remaining notes are on the crystal's structure and ground state.", "A U works against bonds between atoms of Mo or W, and favours moments in their place. There are such bonds in this crystal, whose energy above the hull may therefore be much too high, unless the competing phases have them too.", "In our tests on oxides, the gap in r²SCAN with a U missed measured ones by 0.5 eV on average, and was about as often too wide as too narrow."], "structure": {"cell": {"a": 7.739, "c": 18.633}, "sites": [["Sn", "4f", "1/3", "2/3", 0.0682], ["Sn", "6h", 0.1156, 0.3107, 0.25], ["W", "4f", "1/3", "2/3", 0.6701], ["W", "12i", 0.056, 0.2226, 0.56], ["O", "2a", 0, 0, 0.25], ["O", "6h", 0.4662, 0.1658, 0.25], ["O", "12i", 0.0566, 0.2338, 0.1226], ["O", "12i", 0.1221, 0.4645, 0.6245], ["O", "12i", 0.134, 0.72, 0.003]], "relaxed_in": "r²SCAN+U (U = 3 eV on W)", "starting_structure": "a calculated one from the Open Quantum Materials Database"}, "values": {"sites": {"Sn1": {"isomer_shift_mm_per_s": 3.37, "quadrupole_splitting_mm_per_s": 1.69, "Vzz_1e21_V_per_m2": -20.4, "asymmetry": 0, "Vzz_axis": "along c"}, "Sn2": {"isomer_shift_mm_per_s": 3.23, "quadrupole_splitting_mm_per_s": 2.13, "Vzz_1e21_V_per_m2": -24.2, "asymmetry": 0.64, "Vzz_axis": "at right angles to c"}}, "mean_isomer_shift_mm_per_s": 3.28}, "ground_state": {"method": "r²SCAN+U", "program": "dft", "energy_above_hull_meV_per_atom": 27, "magnetic_order": "none"}, "notes_on_the_results": {"notes": ["The parameters are for atoms at rest. Velocities are for the γ ray of 23.87 keV. They are calculated without the U, on the structure that r²SCAN+U gave. The splitting has the sign of eQVzz, for the excited level's tabulated quadrupole moment Q of −132 mb (Stone, IAEA, INDC(NDS)-0833, 2021). A site's number counts its element's sites in the structure's order.", "By Löwdin's projections, Sn1's valence shell holds 1.75 s and 1.27 p electrons, of which the p orbital along the axis of Vzz holds 0.59 electrons, and the two across it 0.34 each on average; Sn2's valence shell holds 1.71 s and 1.36 p electrons, of which the p orbital along the axis of Vzz holds 0.63 electrons, and the two across it 0.37 each on average. These counts move charge from anions to cations, so they compare only between sites with like neighbours, and to about 0.03 electron. In our tests such counts followed large changes of a gradient, but not always those of about 10%. In a few test crystals an s electron was worth about +3.6 mm/s of shift, and a p electron −0.4."]}, "run_times": {"this_property": ["r²SCAN single point, 2 runs (70 atoms): 34 s (18 k-points) and 1.9 min (50 k-points) on 4 vCPUs (Intel Xeon).", "r²SCAN single point with electric field gradients (70 atoms, 50 k-points): 22 s on 16 vCPUs (AMD EPYC).", "r²SCAN single point (70 atoms, 50 k-points): 42 s on 16 vCPUs (AMD EPYC).", "Together these used 27 vCPU-minutes."]}}